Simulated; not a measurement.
{"formula": "Ti12Zn3Sb", "space_group": "Pmmm", "property": "orbital make-up of the electronic states", "method": {"name": "r²SCAN, with Löwdin's projections of the states", "program": "our DFT code", "known_error": "In our tests on 61 crystals, our DFT code and VASP agreed within 0.05 eV on a centre and 1 point on a share nine times in ten, but another choice of orbitals often changes a share by 10 to 60% of itself, and typically moves a centre by 0.1 eV, or by 0.3 for an early metal's d and 0.7 for a metal's p."}, "notes": ["Our DFT code projects the states on free atoms' orbitals, made orthogonal by Löwdin's method, and our own script averages over energy, so counts and shares are approximate.", "A shell's centre is the mean energy of the middle 80% of its filled states, over all its element's atoms, and its marks are the means around their 10% and 90% points. Its count includes its share of the bonds, so a formally empty shell has one too.", "In our tests against measurement (in arXiv:1505.05245 and arXiv:2007.11150), r²SCAN put the d states of Zn and Cd 1.6 to 3.2 eV too high.", "Energies are from the Fermi level, and states are counted down to −17 eV. A shell may have gaps between its marks, so its centre is a mean and needn't be a level. Weight in a distant band can pull a mark far out, and the centre too.", "Densities of states are of both spins, and are converged to about 5%, except beside narrow peaks and in dips. Those at the Fermi level are averaged over about 0.1 eV, so beside a steep edge they take in its tail.", "The rest of the states lies in shells that aren't named, such as most elements' outer s, or in no orbital, as between the atoms. Most metals' empty p shells aren't projected on, so their neighbours' counts and shares take in part of that weight.", "These states are calculated without spin–orbit coupling, which would split Sb 5p."], "caution": "The crystal's structure or ground state is in some doubt; see the notes after the results.", "values": {"filled_shells": {"Ti 3d": {"electrons_per_atom": 3.1, "centre_eV": -1.22, "lower_mark_eV": -3.3, "upper_mark_eV": -0.3}, "Zn 3d": {"electrons_per_atom": 9.9, "centre_eV": -7.12, "lower_mark_eV": -7.2, "upper_mark_eV": -7.1}, "Sb 5s": {"electrons_per_atom": 1.5, "centre_eV": -10.84, "lower_mark_eV": -11.1, "upper_mark_eV": -7.9}, "Sb 5p": {"electrons_per_atom": 3.8, "centre_eV": -4.2, "lower_mark_eV": -5.4, "upper_mark_eV": -1.9}}, "states_at_the_fermi_level_per_eV_per_atom": 0.73, "mean_states_per_eV_per_atom_in_ranges_from_the_fermi_level": {"−1.5 to 0 eV": 1.23, "−0.3 to 0 eV": 0.94, "0 to 0.3 eV": 1.01, "0 to 1.5 eV": 1.02}, "shares_at_the_fermi_level_percent": {"Ti 3d": 86, "Sb 5p": 1, "Zn 3d": 1, "the rest": 12}, "states_at_the_fermi_level_per_eV_per_atom_of_its_element": {"Ti 3d": 0.84, "Zn 3d": 0.02, "Sb 5s": 0.013, "Sb 5p": 0.13}}, "structure": {"cell": {"a": 5.072, "b": 5.113, "c": 10.183}, "sites": [["Ti", "2i", 0.2514, 0, 0], ["Ti", "2j", 0.2445, 0, 0.5], ["Ti", "2r", 0, 0.5, 0.1218], ["Ti", "2r", 0, 0.5, 0.3669], ["Ti", "4v", 0.5, 0.247, 0.2447], ["Zn", "1f", 0.5, 0.5, 0], ["Zn", "2q", 0, 0, 0.2495], ["Sb", "1h", 0.5, 0.5, 0.5]], "relaxed_in": "r²SCAN", "starting_structure": "a calculated one from the Alexandria database"}, "ground_state": {"method": "r²SCAN", "program": "our DFT code", "energy_above_hull_meV_per_atom": 19, "magnetic_order": "antiferromagnetic", "kind_of_order_is_decided_in_this_method": false}, "notes_on_the_results": {"notes": ["Within 1.5 eV of the Fermi level the density of states, per eV and atom and averaged over about 0.1 eV, is highest (1.64) at +0.50 eV. It stays above half of that from +0.08 to +0.97 eV. Within 1.5 eV of the Fermi level it is lowest (0.44) at +1.15 eV.", "The remaining notes are on the crystal's structure and ground state.", "The magnetic order is undecided, since the lowest states are too close to rank with confidence. DFT often gives a metal weak moments that the real one lacks, so this one's may not be real."]}, "run_times": {"this_property": ["Our DFT code, r²SCAN single point with density of states (32 atoms, 100 k-points, 567-point k-mesh for the density of states, spin-polarised): 2.9 min on 16 vCPUs (AMD EPYC)."]}}